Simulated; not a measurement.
{"formula": "C8H9IO2", "space_group": "Cmc2_1", "property": "refractive index and optical absorption", "method": {"name": "r²SCAN+rVV10 by independent particles, moved to HSE06's gap, without excitons, local fields, phonons or spin–orbit coupling", "program": "dft", "known_error": "In our tests on three crystals of molecules or rare-gas atoms the refractive index was 6 to 9% too high, partly because their relaxed cells are denser than the measured ones."}, "notes": ["Local fields, which are strong in a molecule or a molecular ion, would lower the index most along its bonds, and can halve the birefringence, though they hardly changed a carbonate's. If p, d or f levels of I form a band edge, spin–orbit coupling mixes them, which can brighten a weak or forbidden transition, though not one that parity forbids.", "The onsets rest on HSE06's gap, which is too narrow in such crystals, and leave out excitons, which lower a real edge and so take back much of that error, or reverse it. In our two tests, that gap lay 0.3 and 0.4 eV above the measured edge of absorption.", "Coordinates of k are in the reciprocal axes of the conventional cell.", "The remaining notes are on the crystal's structure and ground state.", "In a crystal of molecules, the gap in r²SCAN+rVV10 was typically 35 to 45% narrower than by G₀W₀ in our tests."], "values": {"refractive_index_at_long_wavelengths": 1.78, "electronic_permittivity": 3.16, "refractive_index_at_589_nm": 1.82, "refractive_index_at_589_nm_by_polarisation": {"along a": 1.89, "along b": 1.79, "along c": 1.78}, "birefringence_at_long_wavelengths": 0.09, "birefringence_at_589_nm": 0.102, "abbe_number": 24, "onset_of_direct_absorption_at_1_per_μm_eV": 4.7, "onset_above_band_gap_eV": 0.18, "onset_of_direct_absorption_at_10_per_μm_eV": 4.73, "direct_absorption_at_589_nm_per_μm": 0, "efficiency_of_an_ideal_solar_cell_0.5_μm_thick_by_direct_absorption_percent": 0.0}, "structure": {"cell": {"a": 12.228, "b": 8.505, "c": 8.248}, "sites": [["C", "4a", 0, 0.0546, 0], ["C", "4a", 0, 0.2913, 0.2306], ["C", "8b", 0.0991, 0.1129, 0.0556], ["C", "8b", 0.0996, 0.2327, 0.1718], ["C", "8b", 0.2069, 0.2611, 0.669], ["H", "4a", 0, 0.0381, 0.4098], ["H", "8b", 0.1429, 0.1951, 0.7302], ["H", "8b", 0.1752, 0.0666, 0.0087], ["H", "8b", 0.2021, 0.2421, 0.5383], ["H", "8b", 0.1975, 0.3862, 0.6957], ["O", "8b", 0.1919, 0.2972, 0.2322], ["I", "4a", 0, 0.4639, 0.4115]], "relaxed_in": "r²SCAN+rVV10", "starting_structure": "a measured one from the Crystallography Open Database"}, "ground_state": {"method": "r²SCAN+rVV10", "program": "dft", "energy_above_hull_meV_per_atom": 241, "magnetic_order": "none"}, "notes_on_the_results": {"notes": ["Every transition is moved up by 0.79 eV, which makes the least direct gap 4.70 eV, as in HSE06. The band gap in HSE06 is 4.51 eV, and without phonons nothing is absorbed between the two.", "The transition across r²SCAN+rVV10's least direct gap, at the zone-boundary point k = (1, 0, 0), is weak: its Kane energy 2|p|²/m is 0.29 eV, as a mean over polarisations (0.00 along a, 0.00 along b and 0.87 along c). The first transition at that point whose mean Kane energy is 1 eV or more lies 0.52 eV higher. But absorption is strong just above that gap, so the transition across the least direct gap doesn't describe the edge.", "The polarisations' onsets lie close together: their spread, from where one reaches 1 per μm to where all do, is 0.04 eV.", "Up to 12 eV, the mean ε₂, smoothed by 0.1 eV, has 5 peaks, of which the lowest in energy and the most prominent are 4.4 at 5.1 eV, 5.8 at 5.8 eV, 2.4 at 7.5 eV and 3.7 at 9.0 eV.", "The remaining notes are on the crystal's structure and ground state.", "Its volume ends 7% smaller than in the measured structure from which it began. The calculation leaves out thermal and zero-point expansion."]}, "run_times": {"this_property": ["HSE06 single point with band energies (40 atoms, 3×3×3 k-mesh, bands at 5 k-points): 46 s on 16 vCPUs (Intel Xeon).", "r²SCAN+rVV10 single point with independent-particle optics (40 atoms, 48 k-points, 171 bands, k·p interpolation between the k-points): 55 s on 16 vCPUs (Intel Xeon).", "r²SCAN+rVV10 single point with independent-particle optics (40 atoms, 48 k-points, 1 k-point for the optics, 63 empty bands): 16 s on 16 vCPUs (AMD EPYC).", "Together these used 31 vCPU-minutes."]}}